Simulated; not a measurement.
{"formula": "Ba2Pd2Bi3", "space_group": "Cmcm", "property": "plasma frequency and Fermi velocity", "method": {"name": "r²SCAN+rVV10", "program": "The DFT code and BoltzTraP2 26.3.1", "known_error": "In our tests on 28 metals, its plasma frequencies missed the measured ones by 13% in the median and were mostly too high, most of all in the magnets Fe and FeSn, at 1.7 and 2.6 times the measured."}, "notes": ["BoltzTraP2 interpolated the bands from 11869 irreducible k-points. The sums over the Fermi surface are at 300 K, without spin–orbit coupling. The plasma frequency is Drude's, unscreened. All electrons are taken to have one mean free path λ, which isn't calculated. Correlations that make electrons heavier are left out."], "structure": {"cell": {"a": 5.114, "b": 21.404, "c": 7.532}, "sites": [["Ba", "4c", 0, 0.0404, 0.25], ["Ba", "4c", 0, 0.8364, 0.25], ["Pd", "8f", 0, 0.2944, 0.5544], ["Bi", "4c", 0, 0.2168, 0.25], ["Bi", "8f", 0, 0.4241, 0.0444]], "relaxed_in": "r²SCAN+rVV10", "starting_structure": "a calculated one from the Alexandria database"}, "values": {"plasma_frequency_eV": 2.23, "rms_fermi_velocity_1e5_m_per_s": 3.85, "resistivity_times_mean_free_path_1e-16_ohm_m2": 41.5, "lowest_plasma_frequency_eV": 1.59, "highest_plasma_frequency_eV": 2.74, "resistivity_times_mean_free_path_along_best_axis_1e-16_ohm_m2": 28.1, "resistivity_times_mean_free_path_along_worst_axis_1e-16_ohm_m2": 76.5}, "ground_state": {"method": "r²SCAN+rVV10", "program": "dft", "energy_above_hull_meV_per_atom": 98, "magnetic_order": "none"}, "notes_on_the_results": {"notes": ["The plasma frequency is 2.74 eV along a, 2.21 along c and 1.59 along b, with a root mean square of 2.23. On their own k-mesh, these sums have 0.38 states per eV and atom at the Fermi level.", "The resistivity times λ is 28.1 × 10⁻¹⁶ Ω m² along a, 42.4 along c and 76.5 along b, with a harmonic mean of 41.5."]}, "run_times": {"this_property": ["r²SCAN+rVV10 single point with band energies, 27 runs (14 atoms, 144 k-points): from 25 s (bands at 40 k-points) to 3.7 min (bands at 1,079 k-points) on 16 vCPUs, summing to 45 min.", "BoltzTraP2, band interpolation and Boltzmann transport, 5 runs (14 atoms, 6 bands): from 2 s (40 irreducible k-points) to 11 s (1,567 irreducible k-points) on 4 vCPUs (AMD EPYC), summing to 20 s.", "BoltzTraP2, band interpolation and Boltzmann transport, 2 runs (14 atoms, 6 bands): 58 s (4,212 irreducible k-points) and 8.3 min (11,869 irreducible k-points) on 32 vCPUs.", "Together these used 17 vCPU-hours."]}}